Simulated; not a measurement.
{"material": "amorphous SiO₂/largely crystalline HfO₂ with an oxide layer of 75% Ag and 25% Mo", "family": "dipole layers between amorphous silica and largely crystalline hafnia", "design": {"dopant": "Mo", "codopant": "Ag", "share": 75}, "added_cations_1e14_per_cm2": {"Ag": 5.44, "Mo": 1.81}, "method": "Learned potentials made this structure. NEP89 quenched the two films, and PET-MAD relaxed them, and then, with every mass set to 25 u, melted the middle of the stack at 5000 K, held it at 3200 K for 4.5 ps, cooled it to 1400 K in 9 ps and then to 100 K, and relaxed it. r²SCAN at 500 eV (PAW, Γ point, dipole correction) then relaxed it for up to 12 steps, towards 0.12 eV/Å. Atoms tagged 0 stayed where the potentials put them, and those tagged 2 moved as one body. The undoped stacks' and crystalline oxides' values were calculated beforehand in the DFT code, with the same PAW files. A threshold shift is the vacuum step of a blank, which is the same stack with a layer of HfO₂, less this stack's.", "check_against_measurements": "This method missed its check: for six elements, differences between mean shifts were 0.32 V off, where 0.25 was allowed and predicting no change gives 0.44. That supports a large change's direction, and not its size. The other quantities are unchecked. No measured shift was compared for Ag. No measured shift was compared for Mo.", "limits": "There is no silicon channel, gate metal or fixed charge, and the layer was put at the interface by hand. The potentials have no explicit long-range electrostatics. PET-MAD's energies favour large dipoles more than r²SCAN's do, so it probably exaggerates differences between layers. The slab's free faces can set its gap. The melt's height is fixed by an assumed volume for each oxide, which the added thickness mostly repeats.", "note": "This is one small glass. Its step scatters from glass to glass by 0.6 to 1.2 V, depending on the layer, so only the mean of many is a prediction. A state's shares are as the DFT code divides it among the atoms, and another division would give other shares.", "zero_of_the_shifts": "The blank only adds HfO₂ to HfO₂, which should shift nothing, yet its vacuum step lies 0.26 ± 0.05 V from that of the stack with no layer, for an unknown cause. So the zero of these shifts is unsure by about that much, and those from the blank were mostly more negative than the measured ones.", "threshold_shift_of_all_cells_V": {"mean": -0.892, "standard_error": 0.084, "cells": 124, "mean_from_the_stack_with_no_layer": -0.617}, "r2SCAN": {"vacuum_step_hafnia_less_silica_eV": -0.258, "slab_gap_eV": 2.156, "highest_filled_state_shares": {"Si": 0.03, "O": 0.44, "Hf": 0.0, "Ag": 0.53, "Mo": 0.0}, "lowest_empty_state_shares": {"Si": 0.01, "O": 0.36, "Hf": 0.04, "Ag": 0.05, "Mo": 0.55}, "threshold_shift_V": -1.884, "largest_force_left_eV_per_angstrom": 0.169, "dopants": {"Ag": {"effective_coordination_number": 3.1, "oxygen_bond_angstrom": 2.307, "share_of_its_oxygens_on_Si": 0.68, "share_of_its_oxygens_on_Hf": 0.42}, "Mo": {"effective_coordination_number": 4.08, "oxygen_bond_angstrom": 1.794, "share_of_its_oxygens_on_Si": 0.22, "share_of_its_oxygens_on_Hf": 0.56}}, "Si_O_Si_bridges": 42, "oxygens_on_one_Si": 12, "O_O_bonds": 0}, "structure_from_the_learned_potentials": {"cell_angstrom": [10.5, 10.5, 29.0], "elements": "Si Si O O O Si O Si Si O O Si O O Si O O O O O O Si O O Si Si Si Si O O O Si O O O O Si O Si O O O O O Si O O O Si O O Si O Si O O Si O O O Si O Si O O O O O Si O Si O Hf O Hf O O O O O O O O O Hf Hf Hf Hf O O O O O O O Hf Hf Hf O O O O O Hf Hf O O O O Hf O Hf O O O Hf O Hf Hf O Hf O O Hf O O O O Hf Hf Hf O Hf O O O O O Hf O Hf O O O O Ag Ag O Mo Ag Ag O O Ag Mo O O O O O Ag", "tags": "11010011101110000100101101000010011000100000001101111100010111110011101111111111112121212122211211222122222122221212212212121221212111212111122211111111111111111", "positions_angstrom": [[5.676, 4.432, 15.164], [5.758, 7.533, 9.556], [6.332, 1.3, 5.24], [5.132, 3.945, 13.692], [5.314, 8.679, 8.447], [4.929, 1.329, 6.094], [5.498, 0.435, 12.057], [7.9, 3.554, 10.598], [1.246, 10.38, 11.907], [9.841, 3.925, 6.967], [7.035, 9.546, 14.073], [6.957, 1.105, 11.83], [0.978, 3.61, 11.551], [1.359, 10.039, 5.487], [8.41, 9.022, 7.434], [3.289, 8.158, 5.667], [5.456, 6.79, 6.463], [7.674, 4.765, 11.55], [3.045, 9.826, 7.68], [9.927, 9.384, 7.005], [4.509, 6.628, 10.06], [8.284, 3.799, 7.429], [3.831, 2.416, 11.811], [7.951, 10.429, 11.297], [10.483, 0.13, 6.132], [0.117, 7.554, 10.97], [7.74, 1.018, 6.014], [6.879, 6.454, 7.158], [4.402, 2.863, 6.174], [0.426, 1.409, 7.002], [0.869, 1.031, 10.782], [3.821, 6.833, 6.446], [3.861, 0.31, 5.403], [2.869, 2.775, 14.35], [7.249, 4.311, 15.469], [8.003, 7.577, 6.829], [0.567, 2.962, 7.393], [3.082, 6.84, 7.924], [0.304, 2.529, 10.535], [7.867, 2.301, 7.001], [8.279, 9.181, 9.026], [9.19, 0.723, 5.261], [6.716, 6.516, 8.777], [3.444, 5.372, 5.82], [4.472, 10.071, 8.453], [1.948, 3.514, 6.819], [9.252, 2.632, 10.955], [4.105, 0.228, 9.902], [2.856, 9.693, 6.049], [9.096, 8.067, 11.456], [6.797, 2.321, 10.776], [3.456, 5.789, 9.129], [6.548, 8.24, 10.767], [10.113, 6.79, 16.752], [8.104, 3.951, 9.02], [0.556, 2.949, 9.011], [3.469, 4.04, 6.769], [1.045, 8.882, 11.308], [7.447, 10.14, 6.796], [0.346, 0.103, 13.216], [3.67, 3.436, 13.098], [2.846, 0.038, 12.19], [1.689, 5.069, 11.565], [0.086, 7.215, 9.44], [3.98, 4.497, 8.274], [5.157, 0.792, 7.627], [2.281, 5.328, 10.081], [7.504, 1.597, 13.301], [4.055, 0.811, 11.458], [7.414, 4.981, 6.733], [8.017, 8.973, 10.623], [0.7, 6.312, 11.914], [7.692, 6.872, 19.447], [5.18, 5.986, 15.397], [7.692, 1.57, 19.57], [6.956, 5.252, 18.483], [0.494, 10.049, 17.256], [2.71, 7.867, 15.512], [7.554, 8.287, 18.05], [2.418, 2.396, 20.053], [5.807, 2.651, 20.119], [9.386, 2.622, 20.048], [2.368, 9.432, 23.752], [3.092, 0.019, 16.183], [2.366, 2.748, 22.226], [3.533, 1.946, 16.176], [5.866, 7.997, 22.232], [8.995, 9.87, 17.103], [4.116, 6.594, 21.746], [6.932, 10.457, 16.786], [9.368, 9.428, 23.756], [7.616, 9.116, 21.939], [2.366, 1.372, 23.698], [9.419, 7.656, 20.135], [4.85, 3.69, 16.346], [4.118, 0.083, 23.323], [2.269, 9.16, 17.349], [8.447, 4.358, 17.111], [2.367, 6.623, 23.701], [0.617, 9.116, 21.936], [0.62, 6.595, 21.745], [2.912, 10.12, 18.973], [0.616, 3.866, 21.933], [5.867, 2.749, 22.226], [7.618, 0.082, 23.324], [2.364, 4.181, 23.752], [7.615, 6.596, 21.745], [0.954, 4.756, 19.279], [4.116, 1.345, 21.742], [7.617, 5.332, 23.325], [0.619, 1.344, 21.74], [9.367, 2.748, 22.226], [9.912, 3.147, 17.38], [5.868, 4.177, 23.755], [1.93, 2.488, 17.223], [4.116, 5.332, 23.327], [7.618, 1.344, 21.741], [5.817, 9.221, 17.971], [0.618, 5.332, 23.324], [9.367, 6.619, 23.699], [0.726, 2.87, 18.917], [4.117, 3.866, 21.938], [5.849, 0.081, 19.409], [9.367, 7.998, 22.23], [4.474, 1.934, 17.987], [4.12, 9.118, 21.935], [9.367, 1.368, 23.694], [4.606, 7.711, 13.296], [2.368, 7.999, 22.229], [3.959, 1.067, 19.696], [0.618, 0.083, 23.322], [4.147, 5.029, 18.98], [4.078, 6.822, 19.591], [8.84, 0.729, 15.522], [5.866, 9.426, 23.76], [5.876, 7.703, 20.001], [9.368, 4.179, 23.753], [4.124, 7.997, 17.963], [5.484, 3.691, 18.387], [7.328, 2.783, 17.952], [0.566, 6.607, 19.577], [5.868, 1.366, 23.693], [7.618, 3.866, 21.936], [5.864, 6.618, 23.701], [0.96, 7.29, 17.596], [9.48, 8.84, 13.863], [9.754, 2.23, 13.445], [2.274, 7.555, 20.05], [7.019, 0.525, 14.902], [0.871, 0.814, 15.277], [0.91, 3.742, 15.438], [5.401, 1.249, 15.078], [10.002, 5.472, 15.847], [1.38, 8.638, 8.58], [4.388, 7.605, 15.0], [9.421, 8.082, 16.089], [9.282, 6.148, 18.1], [5.339, 8.798, 15.846], [2.912, 4.822, 12.621], [8.764, 0.129, 18.884], [6.173, 6.087, 12.339]]}, "structure_after_r2SCAN": {"cell_angstrom": [10.5, 10.5, 29.0], "elements": "Si Si O O O Si O Si Si O O Si O O Si O O O O O O Si O O Si Si Si Si O O O Si O O O O Si O Si O O O O O Si O O O Si O O Si O Si O O Si O O O Si O Si O O O O O Si O Si O Hf O Hf O O O O O O O O O Hf Hf Hf Hf O O O O O O O Hf Hf Hf O O O O O Hf Hf O O O O Hf O Hf O O O Hf O Hf Hf O Hf O O Hf O O O O Hf Hf Hf O Hf O O O O O Hf O Hf O O O O Ag Ag O Mo Ag Ag O O Ag Mo O O O O O Ag", "tags": "11010011101110000100101101000010011000100000001101111100010111110011101111111111112121212122211211222122222122221212212212121221212111212111122211111111111111111", "positions_angstrom": [[5.642, 4.02, 14.919], [5.744, 7.525, 9.554], [6.332, 1.3, 5.24], [5.122, 3.666, 13.414], [5.314, 8.679, 8.447], [4.929, 1.329, 6.094], [5.441, 0.448, 12.006], [7.964, 3.505, 10.594], [1.228, 10.403, 11.962], [9.841, 3.925, 6.967], [6.866, 9.185, 13.789], [6.919, 1.081, 11.836], [0.892, 3.641, 11.521], [1.359, 10.039, 5.487], [8.41, 9.022, 7.434], [3.289, 8.158, 5.667], [5.456, 6.79, 6.463], [7.929, 4.709, 11.595], [3.045, 9.826, 7.68], [9.927, 9.384, 7.005], [4.5, 6.613, 10.049], [8.284, 3.799, 7.429], [3.713, 2.376, 11.542], [7.896, 10.442, 11.218], [10.483, 0.13, 6.132], [0.104, 7.582, 10.974], [7.74, 1.018, 6.014], [6.879, 6.454, 7.158], [4.402, 2.863, 6.174], [0.426, 1.409, 7.002], [0.936, 1.031, 10.79], [3.821, 6.833, 6.446], [3.861, 0.31, 5.403], [2.814, 2.571, 14.074], [7.208, 3.786, 15.184], [8.003, 7.577, 6.829], [0.567, 2.962, 7.393], [3.082, 6.84, 7.924], [0.313, 2.495, 10.523], [7.867, 2.301, 7.001], [8.279, 9.181, 9.026], [9.19, 0.723, 5.261], [6.716, 6.516, 8.777], [3.444, 5.372, 5.82], [4.472, 10.071, 8.453], [1.948, 3.514, 6.819], [9.248, 2.488, 10.877], [4.04, 0.156, 9.882], [2.856, 9.693, 6.049], [9.074, 8.056, 11.426], [6.788, 2.372, 10.864], [3.445, 5.786, 9.122], [6.533, 8.228, 10.76], [10.027, 6.154, 16.376], [8.104, 3.951, 9.02], [0.556, 2.949, 9.011], [3.469, 4.04, 6.769], [1.014, 8.898, 11.373], [7.447, 10.14, 6.796], [0.295, 0.162, 13.226], [3.618, 3.32, 12.875], [2.839, 0.002, 12.223], [1.648, 5.074, 11.523], [0.118, 7.25, 9.44], [3.98, 4.497, 8.274], [5.157, 0.792, 7.627], [2.245, 5.33, 10.043], [7.46, 1.368, 13.355], [3.993, 0.761, 11.402], [7.414, 4.981, 6.733], [7.998, 8.965, 10.617], [0.696, 6.33, 11.906], [7.531, 6.266, 19.064], [5.266, 5.593, 15.211], [7.554, 0.893, 19.195], [6.876, 4.589, 18.176], [0.377, 9.316, 17.043], [2.585, 7.282, 15.071], [7.342, 7.664, 17.672], [2.286, 1.661, 19.656], [5.624, 1.982, 19.723], [9.231, 2.006, 19.677], [2.22, 8.759, 23.36], [2.711, -0.438, 15.659], [2.218, 2.075, 21.834], [3.358, 1.417, 15.787], [5.718, 7.324, 21.84], [8.841, 9.16, 16.881], [3.968, 5.921, 21.354], [6.785, 9.881, 16.596], [9.22, 8.755, 23.364], [7.468, 8.443, 21.547], [2.218, 0.699, 23.306], [9.268, 7.022, 19.737], [4.742, 3.248, 16.017], [3.97, -0.59, 22.931], [2.17, 8.572, 16.818], [8.37, 3.703, 16.828], [2.219, 5.949, 23.309], [0.469, 8.442, 21.544], [0.472, 5.922, 21.353], [3.33, 9.374, 18.303], [0.468, 3.192, 21.541], [5.719, 2.076, 21.834], [7.47, -0.592, 22.932], [2.216, 3.508, 23.361], [7.467, 5.923, 21.353], [0.797, 4.15, 18.939], [3.968, 0.672, 21.35], [7.469, 4.659, 22.933], [0.471, 0.671, 21.348], [9.219, 2.075, 21.834], [9.808, 2.457, 17.038], [5.72, 3.504, 23.363], [1.824, 1.972, 16.93], [3.968, 4.659, 22.935], [7.47, 0.671, 21.35], [5.552, 8.62, 17.702], [0.47, 4.658, 22.932], [9.219, 5.946, 23.307], [0.597, 2.257, 18.612], [3.969, 3.193, 21.546], [5.816, -0.529, 19.14], [9.219, 7.325, 21.838], [4.36, 1.349, 17.559], [3.972, 8.445, 21.543], [9.219, 0.695, 23.303], [4.68, 7.224, 13.08], [2.22, 7.325, 21.837], [3.941, 0.482, 19.292], [0.47, -0.59, 22.93], [4.017, 4.323, 18.721], [3.916, 6.155, 19.165], [8.73, 0.062, 15.382], [5.718, 8.753, 23.368], [5.692, 7.085, 19.6], [9.22, 3.506, 23.361], [4.043, 7.115, 17.428], [5.376, 3.088, 18.006], [7.208, 2.137, 17.58], [0.437, 6.01, 19.184], [5.72, 0.693, 23.301], [7.47, 3.193, 21.544], [5.716, 5.944, 23.309], [0.889, 6.616, 17.185], [9.994, 8.704, 13.965], [9.492, 2.452, 13.453], [2.144, 6.962, 19.649], [6.895, 0.062, 14.764], [0.391, 0.952, 15.369], [1.096, 3.696, 14.846], [5.262, 0.77, 14.911], [9.935, 4.82, 15.484], [1.398, 8.685, 8.617], [4.332, 7.126, 14.761], [9.314, 7.438, 15.725], [9.161, 5.543, 17.704], [5.042, 8.501, 15.574], [2.892, 4.761, 12.544], [8.691, -0.544, 18.639], [6.431, 6.01, 12.293]]}, "run_times": ["melt and quench of 2 cells with the learned potential PET-MAD, 64 runs (161 atoms): 1,907 to 6,423 s each on 4 vCPUs (AMD EPYC, Intel Xeon).", "r²SCAN relaxation, 124 runs (161 atoms): 119 to 1,151 s each on 16 vCPUs (AMD EPYC, Intel Xeon).", "HSE06 single point, 4 runs (161 atoms): 482 to 932 s each on 16 vCPUs (AMD EPYC, Intel Xeon)."]}